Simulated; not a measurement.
{"formula": "Ba8Au2O", "space_group": "C2/m", "property": "electric field gradients and quadrupole couplings", "method": {"name": "r²SCAN+rVV10", "program": "dft", "known_error": "In our tests on 74 crystals, none a known magnet or with a U, 83 quadrupole couplings lay typically 10% from the measured ones, but small ones can be far off, and in four salts with nearly degenerate d orbitals Fe's Mössbauer splittings were mostly 1.6 to 3 times too large."}, "notes": ["Spin–orbit coupling is left out, which can move the gradients at and beside Au. In our tests it moved some heavy elements' by next to nothing, and Bi's in Bi₂Se₃ by over half.", "The gradients are those of the magnetic state, whose order, uneven filling of the orbitals or slight distortion can give a site a gradient or an asymmetry that the structure's symmetry forbids.", "The remaining notes are on the crystal's structure and ground state.", "r²SCAN+rVV10 can give a metal moments that are too large, or that the real one lacks, and can choose the wrong order."], "caution": "Some of these results are doubtful; see the notes after them.", "structure": {"cell": {"a": 15.217, "b": 7.906, "c": 8.125, "beta": 91.02}, "sites": [["Ba", "4i", 0.1963, 0, 0.9114], ["Ba", "4i", 0.2998, 0, 0.408], ["Ba", "8j", 0.0301, 0.2325, 0.2323], ["Au", "4i", 0.1063, 0, 0.5468], ["O", "2a", 0, 0, 0]], "relaxed_in": "r²SCAN+rVV10", "starting_structure": "a calculated one from the Alexandria database"}, "values": {"sites": null}, "ground_state": {"method": "r²SCAN+rVV10", "program": "dft", "energy_above_hull_meV_per_atom": 65, "magnetic_order": "ferromagnetic", "kind_of_order_is_decided_in_this_method": false}, "notes_on_the_results": {"notes": ["The gradients are for atoms at rest. Vzz is the tensor's principal value of largest size, in 10²¹ V/m², and η its asymmetry. C_Q is the size of eQVzz/h, for ¹⁹⁷Au, which has spin 3/2 and Q = +547 mb (Stone, IAEA, INDC(NDS)-0833, 2021). A site's number counts its element's sites in the structure's order. None is given as a value, since a gradient at Au didn't settle.", "The gradient at Au didn't settle, since its Vzz of about −14.48 changes by 4.61 on a coarser mesh of k-points.", "Vzz at other sites: Ba1 −3.76, Ba2 +5.50, Ba3 −9.01, O +2.88. Vzz at Ba1 is unsure, since it changes much with the k-points.", "At another element's site that isn't called unsure, a coarser mesh of k-points may change the gradient by up to a quarter, or by 0.04 × 10²¹ V/m² where it is small.", "The remaining notes are on the crystal's structure and ground state.", "The magnetic order is undecided, since a rougher run with opposed spins, which are slight within the atomic spheres, ended near or below parallel spins and wasn't followed up."]}, "run_times": {"this_property": ["r²SCAN+rVV10 single point with electric field gradients, 2 runs (11 atoms, spin-polarised, 800 eV cutoff): 9.7 min (200 k-points) and 47 min (448 k-points) on 32 vCPUs."]}}